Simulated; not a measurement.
{"fragment": "AlHCl", "formula": "AlHCl", "face": "γ-TiAl(110)", "about": "Part of a network of reactions for the thermal atomic layer deposition of TiAl on itself. The slab was cut from the crystal at rev-vdW-DF2's lattice (a = 2.808, c = 4.064 Å), and is 8.4 Å thick, with its lowest 57% of atoms held and Al outermost. Its indices are those of the usual four-atom cell, whose a is √2 times that one. In rev-vdW-DF2 it had the lowest surface energy, by only 1 to 3%, of 8 endings of 5 low-index faces that aren't polar, each in its smallest cell, at chemical potentials midway between those of the film's equilibria with its two neighbouring solids. In rev-vdW-DF2's tests of this slab with Cl, CO and an adatom, a finer k-mesh than the energies' moved an energy of adsorption by up to 0.02 eV (1.3%), a wider cell (where the site was the same) by 0.02 eV (1.4%), and more held layers by 0.09 eV (6.0%), where the percentages are of those energies' mean size. The film is taken to be this form of the crystal, though it may grow in another, or be amorphous. The clean slab has no moment in rev-vdW-DF2, but r²SCAN+rVV10 has a magnetic state that is 5 meV an atom lower, which isn't used.", "method": "Plane-wave PAW DFT. rev-vdW-DF2 made the structures and vibrations, from starts that learned potentials proposed, and r²SCAN+rVV10, optB88-vdW and RPBE are single points on those structures. optB88-vdW is close kin to rev-vdW-DF2, so their agreement shows little, and RPBE has no dispersion, so it binds large fragments too weakly. A star marks what is adsorbed. Each fragment is alone in its cell on a clean face, where a film that grows is crowded and rough. Energies are electronic, with no zero-point energy unless they say so. The slab is Al48Ti36, with its lowest 48 atoms held, in a cell of 1.37 nm² by 25 Å, with a dipole correction. Its k-mesh is 2×2 shifted for structures and 3×3 for energies, which are extrapolated from a Gaussian smearing of 0.2 eV. Each energy had a search for lower electronic states. rev-vdW-DF2's also tested for a magnet, and the other methods have spin only where it found one. Free molecules and solids were relaxed in rev-vdW-DF2 too, in cells and meshes of their own, and each method has one cutoff for them and the slab. Atoms count as bonded within 1.22 times the sum of their covalent radii plus 0.1 Å, and hollows of different stacking aren't told apart. Wavenumbers are with the slab held still, so by the reduced mass the stretch of a bond to one of its atoms is too low, by up to about half where that atom is much the lighter.", "search": "The learned potential PET-MAD relaxed 40 starts, which were made by docking it at random sites. It then tried 16 changes to the lowest. Another learned potential relaxed 96 more starts. DFT relaxed 4 of the proposed structures.", "known_errors": ["Against 9 binding energies of H, O and small molecules on Ru, Rh and Ir, derived from measurements, the mean absolute error was 0.33 eV (29% of the mean size) in rev-vdW-DF2, 0.49 (43%) in r²SCAN+rVV10, 0.33 (29%) in optB88-vdW and 0.29 (25%) in RPBE. In rev-vdW-DF2, all of them were too strong. RPBE's error is mostly that of NH₃ and two alkanes, which it binds too weakly or not at all. In rev-vdW-DF2, 7 differences between them of over 0.2 eV (0.61 on average) were 25% off, and 100% had the right sign. So rev-vdW-DF2 missed our pass mark (0.2 eV and 25%, with differences under 50% off and 85% right in sign). Trends between faces are barely tested. No measured case had a halogen, a precursor or a large ligand, or was on Mo or a compound.", "In all 26 whole reactions that were checked against tabulated enthalpies (of metal halides, carbonyls and RuO₄), all four methods put the way from the gaseous precursor to the film too far uphill, by a mean 1.6 to 1.9 eV a molecule (47% to 57% of the mean size). Their spread doesn't show this error, and how it's shared among the steps is unknown.", "A random 75 early fragments were searched again, about three times as hard and from another seed. In rev-vdW-DF2 that found a state over 0.1 eV lower (3% of a mean formation energy) in 6 of them, by at most 0.8 eV. The larger ones among them had had about 50 to 65 starts on PET-MAD, where later ones have 112."], "first_starts_that_became_something_else_on_PET-MAD": {"AlCl* + H*": 12, "AlH* + Cl*": 3}, "formation_energy_eV": {"reaction": "Al(solid) + HCl(g) → AlHCl*", "rev-vdW-DF2": -1.99, "r²SCAN+rVV10": -2.15, "optB88-vdW": -2.13, "RPBE": -1.67, "range": "0.48 eV, 24% of their mean size (0.16 eV without RPBE)", "signs": "agree"}, "in_rev-vdW-DF2": {"bonded": "Al to 4 Al and 1 Ti; H to 1 Al", "bonds_to_the_slab_Å": {"Al1–Al(s)": [2.59, 2.82, 2.9, 3.14], "Al1–Ti(s)": [2.61], "H3–Al(s)": [1.74]}, "own_bonds_Å": {"Al1–Cl2": 2.14, "Al1–H3": 1.8}, "bader_charge_e": -0.79, "bader_charges_e": {"Al1": 0.91, "Cl2": -0.82, "H3": -0.88}, "work_function_eV": {"clean": 4.29, "with_it": 4.7}, "d_band_centre_of_the_bonded_atoms_when_clean_eV": 1.13, "largest_move_of_a_slab_atom_Å": 0.26, "wavenumbers_cm-1": "36 59 136 171 228 501 508 1076 1320", "poses_and_their_eV_above_it_on_the_structures_mesh": [["Al to 4 Al and 1 Ti; H to 1 Al", 0.0], ["Al to 4 Al and 1 Ti; Cl to 1 Al", 0.07]], "structure_Å": "Al1 0.00 0.00 1.27; Cl2 -0.77 -0.47 3.21; H3 1.45 0.94 1.77; Ti(s) -0.18 -0.37 -1.31; Al(s) 2.07 1.08 0.15; Al(s) -2.30 1.04 0.00; Al(s) 1.92 -1.75 -0.03; Al(s) -2.25 -1.77 -0.02"}, "doubts": ["Some of these results are doubtful; see the notes after them."], "notes_on_the_results": {"doubts": ["In DFT 1 of its 4 starts didn't stay whole, and the lowest of those became AlCl* + H*, so this minimum may be a high and short-lived one, whose energy is no guide to how strongly the face binds it."]}, "run_times": ["a search for a fragment's poses with the learned potential PET-MAD (87 atoms): 218 s on 16 vCPUs (Intel Xeon).", "relaxations with a learned potential, and not DFT (87 atoms): 5 s on one shared H100.", "rev-vdW-DF2 relaxation of a slab, 5 runs (84 to 87 atoms): 24 to 792 s each on 16 vCPUs (AMD EPYC, Intel Xeon).", "rev-vdW-DF2 single point on a slab, with a search for lower electronic states, 4 runs (84 to 87 atoms): 22 to 367 s each on 16 vCPUs (AMD EPYC, Intel Xeon).", "r²SCAN+rVV10 single point on a slab, with a search for lower electronic states, 2 runs (84 to 87 atoms): 85 to 227 s each on 16 vCPUs (AMD EPYC, Intel Xeon).", "optB88-vdW single point on a slab, with a search for lower electronic states, 2 runs (84 to 87 atoms): 35 to 42 s each on 16 vCPUs (AMD EPYC).", "RPBE single point on a slab, with a search for lower electronic states, 2 runs (84 to 87 atoms): 26 to 42 s each on 16 vCPUs (AMD EPYC, Intel Xeon).", "rev-vdW-DF2 force constants of an adsorbate by finite differences in the DFT code (87 atoms): 298 s on 16 vCPUs (AMD EPYC)."]}